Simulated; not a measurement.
{"formula": "Fe3Ga2Si3", "space_group": "P-1", "property": "refractive index and optical absorption", "method": {"name": "r²SCAN by independent particles, moved to HSE06's gap, without excitons, local fields, phonons or spin–orbit coupling", "program": "dft", "known_error": "We have no test on magnets, and in our tests on 54 other crystals with direct gaps over 1.2 eV, it missed the refractive index measured below the gap by 3% on average."}, "notes": ["In a magnet one shift for all transitions is crude, and those within an ion's own shell, which colour many such crystals, are missing.", "HSE06 can open a false gap in a magnetic chalcogenide, pnictide or intermetallic compound of V, Cr, Fe, Co or Ni that is really a metal, or make a real gap far too wide: in one of our tests three times the measured one.", "The onsets share the error of HSE06's gap. In our tests on 44 magnetic insulators of 3d metals, HSE06 missed the measured gap, mostly an edge of absorption, by 0.7 eV on average, and was usually too wide.", "Coordinates of k are in the reciprocal axes of the conventional cell.", "The remaining notes are on the crystal's structure and ground state.", "r²SCAN puts the magnetic metals Cr, Fe and Co too low in energy beside many of their compounds, so one that has been made can seem unstable, most of all where that element is among its competing phases.", "In an intermetallic compound, boride, carbide or silicide of a transition metal, the gap in r²SCAN can be too wide as well as too narrow.", "r²SCAN can choose the wrong magnetic order, or give one to a crystal that really has none."], "caution": "Some of these results are doubtful; see the notes after them.", "values": {"refractive_index_at_long_wavelengths": 5.05, "electronic_permittivity": 25.5, "refractive_index_at_589_nm": 4.12, "refractive_index_at_589_nm_by_polarisation": {"at 53° from c": 3.9, "at 29° from a": 4.2, "at 30° from b": 4.3}, "birefringence_at_long_wavelengths": 0.451, "birefringence_at_589_nm": 0.399, "abbe_number": null, "onset_of_direct_absorption_at_1_per_μm_eV": 0.7, "onset_above_band_gap_eV": 0.37, "onset_of_direct_absorption_at_10_per_μm_eV": 0.9, "direct_absorption_at_589_nm_per_μm": 46, "efficiency_of_an_ideal_solar_cell_0.5_μm_thick_by_direct_absorption_percent": 5.5}, "structure": {"cell": {"a": 4.574, "b": 6.339, "c": 7.454, "alpha": 102.58, "beta": 107, "gamma": 100.24}, "sites": [["Fe", "2i", 0.0404, 0.2886, 0.4173], ["Fe", "2i", 0.1332, 0.3156, 0.0557], ["Fe", "2i", 0.3655, 0.0311, 0.2342], ["Ga", "2i", 0.0324, 0.6299, 0.2678], ["Ga", "2i", 0.4271, 0.6765, 0.0721], ["Si", "2i", 0.1842, 0.9744, 0.891], ["Si", "2i", 0.2679, 0.026, 0.5227], ["Si", "2i", 0.4627, 0.5931, 0.6496]], "relaxed_in": "r²SCAN", "starting_structure": "a guess, made by putting other elements into another crystal's structure, and relaxing or resizing it with learned potentials"}, "ground_state": {"method": "r²SCAN", "program": "dft", "energy_above_hull_meV_per_atom": 68, "magnetic_order": "antiferromagnetic", "kind_of_order_is_decided_in_this_method": false}, "notes_on_the_results": {"notes": ["Every transition is moved up by 0.15 eV, which makes the least direct gap 0.52 eV, as in HSE06. The band gap in HSE06 is 0.33 eV, and without phonons nothing is absorbed between the two.", "The transition across r²SCAN's least direct gap, at the zone-boundary point k = (0, 0.5, 0), is weak: its Kane energy 2|p|²/m is 0.19 eV, as a mean over polarisations. No transition at that point up to 3.0 eV higher has a mean Kane energy of 1 eV.", "Some polarisation reaches 1 per μm at 0.54 eV, and at 0.78 eV all of them do, a spread of 0.24 eV. The first polarisation lies at 39° from b and the last at 47° from a, 74° apart.", "Up to 8 eV, the mean ε₂, smoothed, has peaks of 20 at 1.8 eV and 21 at 5.5 eV.", "Light of 589 nm lies above the direct gap, so the index there is the real part of a complex one, which we haven't tested and which can change fast with the wavelength. The mean index doesn't rise from 656 nm to 486, where it is 4.60 and 3.84, so it has no Abbe number.", "Sunlight (AM1.5G) offers 68.5 mA/cm² above the band gap of 0.33 eV, of which a film 500 nm thick on a mirror, with no reflection at its front, absorbs 62.3 by direct transitions. With only the radiative loss of a perfect absorber with that gap, a film's efficiency would be 5.5%.", "HSE06's run for the gap ends with other moments than the ground state's: the moment on one Fe goes from 0.07 to 1.36 μB.", "The remaining notes are on the crystal's structure and ground state.", "The magnetic order is undecided, since the lowest states are too close to rank with confidence."]}, "run_times": {"this_property": ["HSE06 single point with band energies, 2 runs (16 atoms, 45 k-points, spin-polarised): 2.1 min (bands at 1 k-point) and 2.5 min (bands at 12 k-points) on 16 vCPUs (AMD EPYC).", "HSE06 single point, with its SCF unconverged, 2 runs (16 atoms, 45 k-points, spin-polarised): 1.8 to 2.7 min each on 16 vCPUs (AMD EPYC).", "r²SCAN single point with independent-particle optics, 2 runs (16 atoms, 240 k-points, spin-polarised): 7.4 min (1 k-point for the optics, 49 empty bands) and 37 min (75 empty bands) on 16 vCPUs (AMD EPYC).", "Together these used 14 vCPU-hours."]}}